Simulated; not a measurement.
{"formula": "ZrNi3", "space_group": "P6_3/mmc", "property": "Raman spectrum", "method": {"name": "harmonic modes at Γ, from force constants by perturbation theory in r²SCAN", "program": "The DFT code, with our own scripts for the modes and their symmetries", "known_error": "In our tests on 8 metals, half of 23 measured Raman lines were met within 2.1%, but three were 13 to 15% off."}, "notes": ["The lines' areas aren't calculated.", "The k-points can move a metal's low modes far: in our tests a denser mesh raised one by half in one metal, and made a large imaginary one real in another."], "caution": "Some of these results are doubtful; see the notes after them.", "structure": {"cell": {"a": 5.269, "c": 4.267}, "sites": [["Zr", "2c", "1/3", "2/3", 0.25], ["Ni", "6h", 0.8448, 0.6896, 0.25]], "relaxed_in": "r²SCAN", "starting_structure": "a measured one from the Crystallography Open Database"}, "values": {"lines_allowed_by_symmetry": 5, "strongest_line_cm-1": null, "strongest_line_percent_of_area": null, "strongest_line_efficiency_1e-9_per_cm_per_sr": null, "total_efficiency_1e-9_per_cm_per_sr": null, "lines": [{"frequency_cm-1": 127, "symmetry": "E2g", "kinetic_energy_and_motion": "Zr 58%, Ni 42%"}, {"frequency_cm-1": 171, "symmetry": "E2g", "kinetic_energy_and_motion": "Ni 87%"}, {"frequency_cm-1": 175, "symmetry": "E1g", "kinetic_energy_and_motion": "Ni 100%"}, {"frequency_cm-1": 250, "symmetry": "A1g", "kinetic_energy_and_motion": "Ni 100%"}, {"frequency_cm-1": 256, "symmetry": "E2g", "kinetic_energy_and_motion": "Ni 70%, Zr 30%"}], "optical_modes_by_where_symmetry_allows_them": {"Raman": "A1g + E1g + 3E2g", "infrared": "A2u + 2E1u", "neither Raman nor infrared": "A2g + 2B1g + B1u + B2u + E2u"}}, "ground_state": {"method": "r²SCAN", "program": "dft", "energy_above_hull_meV_per_atom": 0, "magnetic_order": "none"}, "notes_on_the_results": {"notes": ["In r²SCAN the crystal has no gap, so any laser would be in resonance.", "A separate calculation of its harmonic spectrum, by frozen waves, found no imaginary mode at its own wavevectors."]}, "run_times": {"this_property": ["r²SCAN DFPT Γ-point phonons with their ground state (8 atoms, 1,200 k-points): 13 min on 16 vCPUs (AMD EPYC)."]}}